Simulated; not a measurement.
{"formula": "CaNi2O4", "space_group": "P2/c", "property": "refractive index and optical absorption", "method": {"name": "r²SCAN+U by independent particles, moved to HSE06's gap, without excitons, local fields, phonons or spin–orbit coupling", "program": "dft", "known_error": "We have no test on magnets, and in our tests on 54 other crystals with direct gaps over 1.2 eV, it missed the refractive index measured below the gap by 3% on average."}, "notes": ["The onsets share the error of HSE06's gap. In our tests on 44 magnetic insulators of 3d metals, HSE06 missed the measured gap, mostly an edge of absorption, by 0.7 eV on average, and was usually too wide.", "Coordinates of k are in the reciprocal axes of the conventional cell.", "The remaining notes are on the crystal's structure and ground state.", "In our tests on oxides, the gap in r²SCAN with a U missed measured ones by 0.5 eV on average, and was about as often too wide as too narrow.", "r²SCAN+U can choose the wrong magnetic order, or give one to a crystal that really has none.", "With a U, an order of the d orbitals can distort a crystal far more than it really does."], "caution": "Some of these results are doubtful; see the notes after them.", "structure": {"cell": {"a": 5.841, "b": 4.939, "c": 11.923, "beta": 114.74}, "sites": [["Ca", "2e", 0, 0.1367, 0.25], ["Ca", "2f", 0.5, 0.5277, 0.25], ["Ni", "2a", 0, 0, 0], ["Ni", "2d", 0.5, 0, 0], ["Ni", "4g", 0.2415, 0.4962, 0.9915], ["O", "4g", 0.1161, 0.3222, 0.0987], ["O", "4g", 0.1967, 0.1741, 0.9033], ["O", "4g", 0.3019, 0.1838, 0.586], ["O", "4g", 0.3861, 0.3276, 0.3969]], "relaxed_in": "r²SCAN+U (U = 2.4 eV on Ni)", "starting_structure": "a calculated one from the Materials Project"}, "values": {"refractive_index_at_long_wavelengths": 2.31, "electronic_permittivity": 5.31, "refractive_index_at_589_nm": 2.51, "refractive_index_at_589_nm_by_polarisation": {"perpendicular to the ab plane": 2.3, "along a": 2.58, "along b": 2.65}, "birefringence_at_long_wavelengths": 0.264, "birefringence_at_589_nm": 0.35, "abbe_number": null, "onset_of_direct_absorption_at_1_per_μm_eV": 2.46, "onset_above_band_gap_eV": 0.22, "onset_of_direct_absorption_at_10_per_μm_eV": 2.77, "direct_absorption_at_589_nm_per_μm": 0, "efficiency_of_an_ideal_solar_cell_0.5_μm_thick_by_direct_absorption_percent": 13.3}, "ground_state": {"method": "r²SCAN+U", "program": "dft", "energy_above_hull_meV_per_atom": 7, "magnetic_order": "ferrimagnetic", "kind_of_order_is_decided_in_this_method": false}, "notes_on_the_results": {"notes": ["Every transition is moved up by 1.48 eV, which makes the least direct gap 2.24 eV, as in HSE06. That is also its band gap.", "The transition across r²SCAN+U's least direct gap, at the zone-boundary point k = (0, 0.5, 0), is forbidden or nearly so: its Kane energy 2|p|²/m is under 0.01 eV. The first transition at that point whose mean Kane energy is 1 eV or more lies 3.00 eV higher.", "Some polarisation reaches 1 per μm at 2.42 eV, and at 2.54 eV all of them do, a spread of 0.12 eV. The first polarisation lies at 9° from a and the last at 36° from c, 70° apart.", "Up to 9 eV, the mean ε₂, smoothed, has peaks of 1.9 at 2.8 eV, 6.1 at 4.1 eV and 7.5 at 5.4 eV.", "The mean index rises by 0.3508 from 656 to 486 nm, for an Abbe number of 4.3, which doesn't count, since the crystal absorbs at or near those wavelengths.", "Sunlight (AM1.5G) offers 10.0 mA/cm² above the band gap of 2.24 eV, of which a film 500 nm thick on a mirror, with no reflection at its front, absorbs 7.5. With only the radiative loss of a perfect absorber with that gap, a film's efficiency would be 13.3%. That is as uncertain as the absorption near the edge.", "The shift exceeds the gap that it corrects, so the strength of the absorption near the edge is uncertain. Where that absorption is strong, the index is uncertain too, even at long wavelengths. In a magnet one shift for all transitions is crude, and those within an ion's own shell, which colour many such crystals, are missing.", "The remaining notes are on the crystal's structure and ground state.", "The crystal's relaxation began in space group Pmmn with 28 atoms in the primitive cell, and didn't keep that symmetry.", "The magnetic order is undecided, since the lowest states are too close to rank with confidence.", "The gap depends on the order: in r²SCAN+U and on the same k-points, another state, with a net moment of 1.5 μB per formula unit, has a gap that is 0.25 eV narrower.", "Against the structure on which the magnetic orders were first compared, the lowest one's relaxation strains the crystal by up to 4.4% and shifts atoms by up to 0.27 Å."]}, "run_times": {"this_property": ["HSE06 single point with band energies (28 atoms, 24 k-points, bands at 5 k-points, spin-polarised): 2.2 min on 16 vCPUs (AMD EPYC).", "r²SCAN+U single point with independent-particle optics, 2 runs (28 atoms, 128 k-points, spin-polarised): 1.8 min (1 k-point for the optics, 95 empty bands) and 58 min (133 empty bands) on 16 vCPUs (AMD EPYC).", "Together these used 17 vCPU-hours."]}}